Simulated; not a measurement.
{"formula": "LuBi3O6", "space_group": "R-3", "property": "point defect", "of": {"defect": "Pb on Bi's site"}, "method": {"name": "HSE06 supercell at one k-point, with the atoms held where r²SCAN left them after a search in PBEsol, and corrected for its size", "program": "VASP 6.6.1, with our DFT code for the band gap and the permittivities, and pydefect 0.10.1 for the correction", "known_error": "Only two deep acceptors' levels were checked, which were 0.06 and 0.13 eV deeper than measured."}, "notes": ["Charges from +1 to −1 were calculated, in a supercell of 60 atoms whose images lie 10.3 Å apart. There, at one mean-value k-point, away from Γ, VASP relaxed nine defect structures with PBEsol, and then, with r²SCAN, the best at each charge that the defect held. A relaxation stops, often at its first step in the second functional, once it is predicted to gain under 4 meV more in the first or 8 meV in the second, and that gain is counted. One that runs out of steps may have up to 50 meV left. The size correction (after Kumagai and Oba) uses a static permittivity of 19 to 41 by axis.", "Spin–orbit coupling is left out, and could move a level in the 6p shell of Pb by half an eV or more, though hardly one in its 6s shell.", "Only the nearest neighbours are listed, so longer bonds may be left out.", "In such a compound of Bi, HSE06's gap may be too wide as well as too narrow, and the levels' depths err with it.", "The remaining notes are on the crystal's structure and ground state.", "With spin–orbit coupling a gap in r²SCAN is usually too narrow, so it needn't be nearer the real one than the gap without."], "caution": "Some of these results are doubtful; see the notes after them.", "values": {"host_band_gap_eV": 3.45, "stable_charges": null, "transition_levels": [{"charges": "+1/-1", "above_valence_band_eV": null, "below_conduction_band_eV": null}]}, "structure": {"cell": {"a": 10.336, "c": 10.951}, "sites": [["Lu", "3a", 0, 0, 0], ["Lu", "3b", 0, 0, 0.5], ["Bi", "18f", 0.0494, 0.257, 0.2058], ["O", "18f", 0.021, 0.1737, 0.869], ["O", "18f", 0.0526, 0.202, 0.3921]], "relaxed_in": "r²SCAN", "starting_structure": "a calculated one from the Materials Project"}, "ground_state": {"method": "r²SCAN", "program": "our DFT code", "energy_above_hull_meV_per_atom": 67, "magnetic_order": "none"}, "notes_on_the_results": {"notes": ["VASP then ran HSE06 on four of the defect's structures and on the perfect cell, with the atoms held. Those are the states that were stable in r²SCAN or might become so, and the hybrid hasn't tested any other charge. The valence-band top is the perfect cell's highest level, moved by r²SCAN's step from its k-point to the true top, and the gap of 3.5 eV is HSE06's by our DFT code. These values leave out spin–orbit coupling, which narrows the ground state's gap by 0.25 eV.", "The study in r²SCAN has these doubts. At a charge of +1, but for the move of the valence-band top to HSE06's, holes are bound hardly more deeply than in the perfect crystal, if at all, and may lie on the host. So that charge isn't counted. Whether a charge more positive than −1 is stable isn't known, since that turns on an energy that this method can't give. The hybrid ran only on its structures, so a level beside a charge of +1 isn't settled here either.", "As the Fermi level rises through the gap, the defect's charge seems to go from +1 to −1. (+1/−1) isn't settled, and came out 1.00 eV above the valence-band top and 2.45 eV below the conduction-band bottom. It takes more than one electron at once (negative U), and there the charge 0 lies 0.32 eV higher.", "Counting from the valence-band top, the study from r²SCAN's energies, in the same gap, has (+1/−1) at 1.01 eV. Not all of that study's levels are settled.", "At a charge of −1, it has 5 O at 2.30 to 2.69 Å, where Bi had 5 O at 2.12 to 2.71 Å. At a charge of +1, it has 6 O at 2.16 to 2.36 Å, where Bi had 4 O at 2.12 to 2.43 Å.", "The remaining notes are on the crystal's structure and ground state.", "Without spin–orbit coupling, a wide gap in r²SCAN of an oxide of Bi is typically within about 10% of the measured edge of absorption."]}, "run_times": {"this_property": ["Our DFT code, r²SCAN single point (20 atoms, 54 k-points): 15 s on 4 vCPUs (AMD EPYC).", "Our DFT code, HSE06 single point with band energies (20 atoms, 54 k-points, bands at 1 k-point): 2.3 min on 16 vCPUs (AMD EPYC).", "Our DFT code, r²SCAN single point with band energies (20 atoms, 54 k-points, bands at 4 k-points): 6 s on 4 vCPUs (AMD EPYC 9R45).", "Our DFT code, r²SCAN DFPT Γ-point phonons, permittivity and Born charges with their ground state (20 atoms, 54 k-points, further k-points of its own for the field's response): 3.7 min on 4 vCPUs (Intel Xeon 6975P-C).", "pydefect, finite-size charge corrections, 17 runs: 2 s each on 4 vCPUs, summing to 34 s.", "Its runs, timed or not, include those on the perfect crystal, and the semilocal search for the defect's structures."]}}